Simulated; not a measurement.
{"formula": "Gd2Si2O7", "space_group": "P-1", "property": "a calculation that gave no result", "of": {"calculation": "magnetocrystalline anisotropy", "settings": {"functional": "r2SCAN", "self-consistent": true}}, "method": {"name": "magnetocrystalline anisotropy, for the crystal as relaxed in r²SCAN", "program": "dft"}, "notes": ["The remaining notes are on the crystal's structure and ground state.", "The gap in r²SCAN is typically 20 to 30% too narrow, by our tests.", "r²SCAN can choose the wrong magnetic order, or give one to a crystal that really has none."], "caution": "The crystal's structure or ground state is in some doubt; see the notes after the results.", "structure": {"cell": {"a": 6.679, "b": 6.713, "c": 12.136, "alpha": 94.06, "beta": 90.73, "gamma": 91.53}, "sites": [["Gd", "2i", 0.0516, 0.3267, 0.1166], ["Gd", "2i", 0.1181, 0.0874, 0.3598], ["Gd", "2i", 0.3315, 0.8255, 0.1069], ["Gd", "2i", 0.3659, 0.2312, 0.6313], ["Si", "2i", 0.1476, 0.6245, 0.3839], ["Si", "2i", 0.1529, 0.1509, 0.8835], ["Si", "2i", 0.3755, 0.7307, 0.5955], ["Si", "2i", 0.4884, 0.6699, 0.8248], ["O", "2i", 0.0006, 0.6666, 0.0819], ["O", "2i", 0.0025, 0.9905, 0.8149], ["O", "2i", 0.0328, 0.232, 0.5721], ["O", "2i", 0.0772, 0.4192, 0.3164], ["O", "2i", 0.2276, 0.9098, 0.6216], ["O", "2i", 0.2327, 0.0868, 0.0016], ["O", "2i", 0.2894, 0.776, 0.3157], ["O", "2i", 0.2888, 0.5757, 0.493], ["O", "2i", 0.3028, 0.7101, 0.9058], ["O", "2i", 0.3433, 0.2141, 0.8128], ["O", "2i", 0.3587, 0.4867, 0.1276], ["O", "2i", 0.3783, 0.1377, 0.2094], ["O", "2i", 0.3992, 0.58, 0.6968], ["O", "2i", 0.4168, 0.1731, 0.4454]], "relaxed_in": "r²SCAN", "starting_structure": "a measured one from the Crystallography Open Database"}, "ground_state": {"method": "r²SCAN", "program": "dft", "energy_above_hull_meV_per_atom": 0, "magnetic_order": "ferrimagnetic", "kind_of_order_is_decided_in_this_method": false}, "notes_on_the_results": {"notes": ["The anisotropy is not settled, since the spins' response to spin–orbit coupling comes out unstable. An unstable response may be the method's fault, or the calculated collinear order may be no minimum.", "The remaining notes are on the crystal's structure and ground state.", "The magnetic order is undecided, since the lowest states are too close to rank with confidence. Its opposed Gd moments are equal, as in an antiferromagnet, and it counts as ferrimagnetic only because no symmetry relates their sites."]}, "run_times": {"this_calculation": ["r²SCAN single point with force-theorem magnetic anisotropy, stopped by an error, 3 runs (44 atoms, 18 k-points, spin-polarised): 3.5 to 4.4 min each on 16 vCPUs, summing to 12 min."]}}